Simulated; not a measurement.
{"property": "core-level binding energies and their shifts (XPS)", "surface": "Si(100)-(2×1), with one Cl on each dimer atom", "species": "AlHMe2 (hydridodimethylaluminium), adsorbed whole. Its Al is bonded to 1 Cl of the surface.", "structure_from": "r²SCAN+rVV10 in our DFT code relaxed it, after a search with a learned potential. It's the lowest structure found in which the adsorbate stays whole, but the search also met a lower product of a reaction. In that functional it lies at -0.43 eV from the clean slab and the free adsorbate.", "series": ["Core levels after adsorption of compounds of Al on Si(100)-(2×1), with one Cl on each dimer atom, changing the ligands", "Core levels after adsorption of AlHMe2 on Si(100), changing how the surface is ended"], "slab": "The slab was cut from the bulk crystal, with 7 atomic layers and an H-capped back. The lowest 2 layers and their H are held. Here its cell has 56 Si, 23 H, 8 Cl, Al and 2 C in all, on 1.18 nm², which makes 0.85 of the added species per nm².", "definition": "A binding energy is the energy that takes one electron out of that atom's core shell, with the other electrons relaxed and the nuclei held, as in the main line of an X-ray photoelectron spectrum (XPS). It counts from the clean face's vacuum level, with the substrate's own lines held where they are on the clean face, as spectra are aligned in practice. A measured spectrum counts from the sample's Fermi level, and so lies several eV lower, so it's the distances between the lines here, the substrate's included, that compare with one. A shift is this line less the other, so that a positive one is a higher binding energy. Its initial-state part is the change in the depth of the shell's Kohn–Sham level without a hole, and its final-state part is the rest, which is negative where the hole is better screened. Satellites, multiplets and vibrations are left out.", "method": "Plane-wave PAW DFT in VASP 6.6.1, in r²SCAN, HSE06 and PBEsol, all on that one structure, with a cutoff of 450 eV, real-space projectors, Gaussian smearing of 0.05 eV, a shifted 2×2 mesh, and the Coulomb kernel cut off across the vacuum. The PAW files are Si_GW, H, Cl_GW, Al_GW and C. Each energy is the difference of two self-consistent total energies, with and without the hole (ΔSCF). The hole is spherical and has no spin, and the rest of the core is frozen. The runs have no spin. The electron leaves the slab. Our own classical correction turns the thin slab, with a hole in every cell, into a thick solid with one hole. It treats the hole as a charge in a layered dielectric (after Komsa and Pasquarello, Phys. Rev. Lett. 110, 095505, 2013), whose permittivity is the slab's own answer to a field in r²SCAN. With a hole the bands' fillings are held, with few or no empty bands, so VASP's warnings of too few bands and of their order are expected. The energy is minimised until a step gains under 3 meV, or for at most 16 steps (twice, if those still gain over 30), in PBEsol from the ground state's orbitals, and then in each other functional from the last one's. That aims at the state which grows out of the ground state, though where the hole pulls an empty level down, electrons can drift into it. HSE06 took one point of that mesh, plus r²SCAN's change from there to the whole mesh. Charges are Bader's, from critic2, and count the hole's own. They're only a rough guide to a shift, since a hole makes its atom's basin swell, and the border between two atoms of one element moves easily. So a species' gain of Bader electrons overstates what the hole draws from the slab, most of all where its atom is bonded to the surface. A bond here is a distance within about 0.4 Å of the sum of two covalent radii.", "scale": "The calculation gives only differences, so each functional is made to match one measured line of each element, which no shift depends on: Al 2p3/2 at 72.7 eV from the Fermi level in aluminium (as given by Preobrajenski et al., 2021), with HSE06 made to match r²SCAN on AlCl3 gas instead; C 1s at 290.84 eV in CH4 gas (as given by Wang and Chong, 2025); Cl 2p3/2 at 207.39 eV in HCl gas (as given by Beach, 1985); Si 2p3/2 at 107.1 eV in SiH4 gas (our estimate from the 107.3 eV that Ozaki et al., 2016 give for Si 2p, which we take for the doublet's centre). ", "known_errors": "Our lab check was on bare and ended faces of Si, Ge, diamond and SiC, small organic molecules on Si and Ge, and bare III–V faces. r²SCAN missed 31 measured shifts between two lines of one element in one sample by 0.12 eV on average, or 25% of their mean size (HSE06 by 0.12 eV and PBEsol by 0.14 eV), and by 0.6 at most, and had the right sign in 24 of the 25 of 0.2 eV or more. It missed 6 distances between lines of unlike elements by 0.17 eV on average, or 0.06% (HSE06 by 0.16 eV and PBEsol by 0.24 eV), and by 0.3 at most. In a change of those from one species or surface to another it missed by 0.23 eV, or 25% of the changes' mean size. That met our own marks. It had no case like this one, with such a species on this sort of substrate, so these values' errors may be larger. The scale of Al is set in a metallic crystal, and carries over to other materials less well. On such scales r²SCAN's binding energies of gases were off from measurements by -0.1 to +0.1 eV for Sn, -1.2 to -0.3 eV for Ti, -1.1 to -0.3 eV for Cr, +0.3 to +0.4 eV for Fe and +0.2 to +0.9 eV for Co (at most 0.3%), and no other element was tested. A distance between such a line and another element's has that error too, and shifts between like compounds should be surer. On the molecules by which we chose the PAW files, r²SCAN's shifts differed on average from those of all-electron PySCF, whose whole core relaxes, by 0.15 eV for Al (6%; 6 molecules; 0.09 eV in the final-state part alone), 0.05 eV for C (1%; 10 molecules; 0.03 eV in the final-state part alone), 0.09 eV for Cl (3%; 7 molecules; 0.03 eV in the final-state part alone) and 0.18 eV for Si (7%; 6 molecules; 0.11 eV in the final-state part alone). In tests on a few insulators and semiconductors, a line moved by 0.03 eV on average and 0.16 at most with the holes twice as far apart, at the same coverage (21 holes, in PBEsol); by 0.03 eV on average and 0.10 at most with a thicker slab (9 holes, in PBEsol); by 0.01 eV on average and 0.08 at most with a finer k-mesh (15 holes, in PBEsol); by 0.03 eV on average and 0.13 at most with a cutoff of 600 eV and exact projectors (9 holes, in r²SCAN). No shift of a surface species from a free molecule was checked against measurements, and such a one also has the error of the face's vacuum level. The lines are for this coverage, and include the field of the species in the other cells. In three PBEsol tests outside metals, a quarter of the coverage moved a line by 0.14 to 0.37 eV, or 14 to 27% of the species' change to the vacuum level. A line also depends on its structure: bonds 0.02 Å shorter moved one molecule's Hf 4f by 0.22 eV.", "substrate": {"about": "Its own lines are of a hole on one atom near the clean slab's middle, which is only 6 Å under its outermost atoms, moved by their initial-state shifts to the mean of that element's atoms there.", "binding_energy_eV": {"Si 2p3/2": {"r²SCAN": 104.93, "HSE06": 105.07, "PBEsol": 105.01}}, "standard_deviation_of_those_atoms'_levels_in_r²SCAN_eV": {"Si": 0.14}, "electronic_permittivity_in_the_slab's_middle_in_r²SCAN": 11.7, "change_of_the_vacuum_level_from_the_clean_face's_in_r²SCAN_eV": -0.01}, "lines": [{"line": "Al 2p3/2", "atom": "Al1", "which_is": "Al in AlHMe2, bonded to H and 2 C, and to Cl of the surface", "atoms_like_it_with_itself": 1, "bond_lengths_ang": {"H": [1.64], "C": [1.95, 1.95], "surface Cl": [2.53]}, "height_over_the_clean_face's_outermost_heavy_atom_ang": 1.4, "binding_energy_eV": {"r²SCAN": 78.04, "HSE06": 78.01, "PBEsol": 77.94}, "shifts": [{"from": "free AlHMe2's Al bonded to H and 2 C", "eV": {"r²SCAN": -1.77, "HSE06": -1.75, "PBEsol": -1.84}, "initial-state_part_in_r²SCAN_eV": 0.12, "final-state_part_in_r²SCAN_eV": -1.89}], "in_r²SCAN": {"bader_charge_without_and_with_the_hole_e": [2.23, 2.2], "species'_gain_of_bader_electrons_with_the_hole": 0.24, "correction_for_the_hole's_images_already_included_eV": 3.11}}, {"line": "C 1s", "atom": "C2", "which_is": "C in AlHMe2, bonded to 3 H and Al", "atoms_like_it_with_itself": 2, "bond_lengths_ang": {"H": [1.09, 1.09, 1.1], "Al": [1.95]}, "height_over_the_clean_face's_outermost_heavy_atom_ang": 2.1, "binding_energy_eV": {"r²SCAN": 288.11, "HSE06": 288.14, "PBEsol": 288.18}, "shifts": [{"from": "free AlHMe2's C bonded to 3 H and Al", "eV": {"r²SCAN": -1.54, "HSE06": -1.53, "PBEsol": -1.57}, "initial-state_part_in_r²SCAN_eV": -0.07, "final-state_part_in_r²SCAN_eV": -1.47}], "in_r²SCAN": {"bader_charge_without_and_with_the_hole_e": [-0.75, -1.34], "species'_gain_of_bader_electrons_with_the_hole": 0.1, "correction_for_the_hole's_images_already_included_eV": 3.24}}, {"line": "Cl 2p3/2", "atom": "Cl3", "which_is": "surface Cl bonded to Si, and to Al of the species", "atoms_like_it_with_itself": 1, "bond_lengths_ang": {"Si": [2.13], "species Al": [2.53]}, "height_over_the_clean_face's_outermost_heavy_atom_ang": -0.2, "binding_energy_eV": {"r²SCAN": 205.12, "HSE06": 205.13, "PBEsol": 205.01}, "in_r²SCAN": {"bader_charge_without_and_with_the_hole_e": [-0.79, -0.09], "correction_for_the_hole's_images_already_included_eV": 2.75}}], "agreement_of_the_functionals": {"shifts_whose_sign_they_agree_on": 2, "shifts_whose_sign_they_disagree_on": 0, "their_mean_span": "0.06 eV, or 4% of the shifts' mean size"}, "clean_face's_top_atoms'_binding_energies_in_r²SCAN_eV": ["Cl bonded to Si, 0.0 Å deep: 204.56"], "structure": {"about": "In Å, with z along the outward normal. The atoms with lines are numbered, and the rest of the species and the slab's nearest atoms follow.", "cell_ang": [[10.872, 0.0, 0.0], [0.0, 10.872, 0.0], [0.0, 0.0, 25.0]], "atoms": ["Al1 0.00 0.00 0.00", "C2 -1.71 -0.62 0.71", "Cl3 0.37 -1.96 -1.56", "H 0.03 0.88 -1.38", "C 1.56 0.01 1.18", "H 2.39 -0.57 0.78", "H 1.29 -0.43 2.15", "H 1.94 1.01 1.36", "H -1.53 -1.42 1.43", "H -2.24 0.18 1.26", "H -2.41 -0.99 -0.04", "Si -0.32 -1.00 -3.33", "Si -2.05 0.73 -3.31", "Cl -2.91 1.47 -1.59", "Cl 3.14 1.23 -1.46", "Cl 0.22 4.02 -1.39", "Cl 5.67 -1.53 -1.40", "Si 2.44 1.72 -3.33", "Si 0.72 3.42 -3.30", "Cl -2.53 -4.19 -1.40", "Cl 3.00 -4.27 -1.38", "Si -1.23 -2.79 -4.57"]}, "run_times": ["the ground state of a slab in VASP, in PBEsol and then r²SCAN, with its answer to a field (90 atoms): 1,013 s on 16 vCPUs (Intel Xeon).", "the ground state of a slab in VASP, in PBEsol and then r²SCAN and then HSE06 (90 atoms): 800 s on 16 vCPUs (AMD EPYC).", "a core hole of a slab in VASP, in PBEsol and then r²SCAN, 3 runs (90 atoms): 262 to 288 s each on 16 vCPUs (AMD EPYC).", "a core hole of a slab in VASP, in PBEsol and then r²SCAN and then HSE06, 3 runs (90 atoms): 342 to 713 s each on 16 vCPUs (AMD EPYC, Intel Xeon)."]}